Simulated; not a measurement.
{"formula": "GdScS3", "space_group": "Pnma", "property": "relaxed structure and ground state", "method": {"name": "PBE+D3", "program": "dft", "in_general": "The crystal is relaxed with density functional theory in a plane-wave PAW code, using PBE+D3, with spin. That is PBE, a GGA functional, with the D3(BJ) correction for dispersion forces. DFT starts from a learned potential's guess (PET-MAD or PET-OMat) where that lies near the starting structure, and from the starting structure too where the guess goes far. A few collinear magnetic orders are tried wherever a moment survives, and the relaxation keeps the starting symmetry unless such an order lowers it. All this is at 0 K, for perfectly ordered crystals, without zero-point energy, spin–orbit coupling or a Hubbard U."}, "structure": {"cell": {"a": 7.023, "b": 9.388, "c": 6.313}, "sites": [["Gd", "4c", 0.1038, 0.25, 0.4593], ["Sc", "4a", 0, 0, 0], ["S", "4c", 0.4569, 0.25, 0.6408], ["S", "8d", 0.1835, 0.5672, 0.6713]], "relaxed_in": "PBE+D3", "starting_structure": "a measured one from the Crystallography Open Database", "before_relaxation": {"space_group": "Pnma", "cell": {"a": 7.036, "b": 9.457, "c": 6.383}, "sites": [["Gd", "4c", 0.0985, 0.25, 0.4626], ["Sc", "4a", 0, 0, 0], ["S", "4c", 0.4553, 0.25, 0.6385], ["S", "8d", 0.1849, 0.5669, 0.6752]]}}, "values": {"volume_Å3_per_atom": 20.81, "density_g_per_cm3": 4.76, "formation_energy_eV_per_atom": -2.121, "band_gap_eV": 1.21, "least_direct_gap_eV": 1.24, "magnetic_order": "antiferromagnetic", "net_spin_moment_μB_per_formula_unit": 0.0, "largest_atomic_spin_moment_μB": 6.89}, "measured": ["Measured at an unlisted temperature: a = 7.036 Å, b = 9.457 Å and c = 6.383 Å (Jin et al., Journal of Solid State Chemistry 182, 1075, 2009; COD 1528608). The relaxed volume is 2.0% smaller. In the measured cell, the relaxed fractional coordinates put every atom within 0.05 Å of its measured place."], "notes_on_the_results": {"notes": ["Relaxed GdScS₃: space group Pnma, 20 atoms in the primitive cell, 20.81 Å³ per atom, 4.76 g/cm³", "Neighbours: Gd has 8 S (6 at 2.73 to 2.91 and 2 at 3.31 Å) [1 more S at 3.93 Å]. Sc has 6 S (2 at 2.52, 2 at 2.53 and 2 at 2.55 Å) [ScS₆ octahedron]. S1 has 2 Sc at 2.53 Å and 2 Gd at 2.73 Å. S2 has 2 Sc at 2.52 and 2.55 Å and 3 Gd (1 at 2.77, 1 at 2.91 and 1 at 3.31 Å). The shortest Gd–Sc distance is 3.65 Å.", "Formation energy: −2.121 eV per atom, from hcp Gd (space group P6_3/mmc, antiferromagnetic in PBE+D3, unlike the real metal), hcp Sc (space group P6_3/mmc) and orthorhombic S₈ (space group Fddd).", "Magnetism: undecided, since the lowest states are too close to rank with confidence. One has a net moment of 3.5 μB per formula unit, and the results here are for another, which is antiferromagnetic, with no net moment. Spins are opposed in all of the Gd–Gd pairs at 4.39 Å and in none at 4.94 Å. The spins form alternating (001) layers, 3.2 Å apart. The pairs that S bridges at over 140° are Gd–S–Gd at 6.02 Å (150°), all opposed. The moments within atomic spheres, whose radii are about 0.4 of each atom's shortest bond and so grow with it, are Gd ±6.89 μB.", "This is the lowest state found from 13 collinear starts. On the structure relaxed from parallel spins, rougher runs with fewer k-points give the states these energies in meV per Gd, by the share of Gd–Gd pairs that are opposed: this order (all at 4.39 Å, none at 4.94 Å, all at 5.08 Å and all at 6.02 Å), −1.0; all at 4.39 Å, half at 4.94 Å, all at 5.08 Å and half at 6.02 Å, −1.0; all at 4.39 Å, all at 4.94 Å, all at 5.08 Å and none at 6.02 Å, −1.0; half at 4.39 Å, none at 4.94 Å, half at 5.08 Å and half at 6.02 Å, −0.8; parallel, 0. With the full k-points, and relaxed only where that promised a gain, this state lies 1.0 meV per Gd below parallel spins. This order promised next to none, so its structure is the one to which the parallel start relaxed. In the rougher runs, an opposed order at −1.0 meV per Gd has a gap in PBE+D3 that is 0.15 eV wider than parallel spins'. The list leaves out further states, from −0.8 up.", "Band gap (PBE+D3): 1.21 eV, indirect, from Γ to the zone-boundary point k = (0.5, 0, 0.5). The least direct gap is 1.24 eV, at Γ. Here k is in the reciprocal axes of the conventional cell."]}, "run_times": {"this_calculation": ["PBE+D3 single point, 8 runs (20 atoms, spin-polarised): from 24 s to 34 s (both of those: 24 k-points, light settings) on 4 vCPUs (Intel Xeon), summing to 3.9 min.", "PBE+D3 single point, 11 runs (spin-polarised): from 12 s to 40 s (both of those: 40 atoms, 16 k-points, light settings) on 16 vCPUs, summing to 4.8 min.", "PBE+D3 relaxation (20 atoms, 24 k-points, spin-polarised, 5 steps): 14 s on 16 vCPUs (AMD EPYC).", "PBE+D3 single point with band energies, 3 runs (20 atoms, 96 k-points, spin-polarised): from 18 s (bands at 27 k-points) to 2.0 min (bands at 68 k-points) on 16 vCPUs, summing to 3.0 min.", "s-dftd3, D3 dispersion energies at several volumes (20 atoms): 1 s on 4 vCPUs (AMD EPYC).", "Together these used 2.4 vCPU-hours."]}}